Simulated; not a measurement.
{"formula": "PrH2", "space_group": "Fm-3m", "property": "relaxed structure and ground state", "method": {"name": "LAK", "program": "VASP 6.6.1", "in_general": "The crystal is relaxed with density functional theory in VASP, a plane-wave PAW code, using LAK, a meta-GGA functional, with spin. DFT starts from a learned potential's guess (PET-MAD or PET-OMat) where that lies near the starting structure, and from the starting structure too where the guess goes far. A few collinear magnetic orders are tried wherever a moment survives, and the relaxation keeps the starting symmetry unless such an order lowers it. All this is at 0 K, for perfectly ordered crystals, without zero-point energy, spin–orbit coupling, a Hubbard U or long-range dispersion forces. VASP gives the energies, forces and stresses, and our own optimiser moves the atoms and the cell, with the stress corrected for the finite cutoff.", "caveats": ["Holding 4f in the core can leave false steps in formation energy against La and Lu, which keep it in the valence. We haven't measured them in LAK. A frozen 4f shell overstates the lanthanides' contraction. In our r²SCAN tests against measured cells, insulators' volumes were typically 2% too large with Pr or Nd and 1 to 2% too small with Dy to Tm, against 0.5% too large with Y, La or Lu.", "Our PAW files hold the 4f electrons of Pr in the core, as those of a trivalent ion, so its 4f moments and levels are left out unless a method treats that shell by name."]}, "notes": ["Pr is calculated as trivalent, with its 4f electrons held in the core, so their moment and levels are left out.", "Holding 4f in the core can leave false steps in formation energy against La and Lu, which keep it in the valence. We haven't measured them in LAK. A frozen 4f shell overstates the lanthanides' contraction. In our r²SCAN tests against measured cells, insulators' volumes were typically 2% too large with Pr or Nd and 1 to 2% too small with Dy to Tm, against 0.5% too large with Y, La or Lu."], "values": {"volume_Å3_per_atom": 14.83, "density_g_per_cm3": 5.33, "formation_energy_eV_per_atom": -0.718, "band_gap_eV": 0.0, "magnetic_order_without_4f_moments": "none"}, "structure": {"cell": {"a": 5.625}, "sites": [["Pr", "4a", 0, 0, 0], ["H", "8c", 0.25, 0.25, 0.25]], "relaxed_in": "LAK", "starting_structure": "a measured one, of the deuterated compound, from the Crystallography Open Database", "before_relaxation": {"space_group": "Fm-3m", "cell": {"a": 5.491}, "sites": [["Pr", "4a", 0, 0, 0], ["H", "8c", 0.25, 0.25, 0.25]]}}, "measured": ["Measured at an unlisted temperature: a = 5.491 Å (Arons and Cable, Solid State Communications 55, 835, 1985; COD 1537670). That crystal had deuterium in place of hydrogen. The relaxed volume is 7.5% larger."], "notes_on_the_results": {"notes": ["Relaxed PrH₂: space group Fm-3m, 3 atoms in the primitive cell, 14.83 Å³ per atom, 5.33 g/cm³", "Neighbours: Pr has 8 H at 2.44 Å [PrH₈ cube]. H has 4 Pr at 2.44 Å. The shortest Pr–Pr distance is 3.98 Å.", "Formation energy: −0.718 eV per atom, from double hcp Pr (space group P6_3/mmc, with weak antiferromagnetic 5d moments in LAK) and H₂ molecules.", "Magnetism: no moments. Weak ones appear on a coarse mesh of k-points, but not on the finest. Pr's 4f moment is left out, since its 4f electrons are held in the core.", "Band gap (LAK): none, so it is a metal. The density of states at the Fermi level, averaged over about 0.1 eV, is 0.26 per eV per atom."]}, "run_times": {"this_calculation": ["VASP, LAK single point, 3 runs (3 atoms, light settings): from 19 s (8×8×8 k-mesh) to 26 s (8×8×8 k-mesh, spin-polarised) on 4 vCPUs (Intel Xeon), summing to 71 s.", "The learned potential PET-OMat, finite-difference Hessian to precondition DFT's relaxation, 3 runs (3 atoms): 10 to 15 s each on 4 vCPUs (Intel Xeon), summing to 36 s.", "VASP, LAK relaxation, 3 runs (3 atoms, spin-polarised): from 2.1 min (8×8×8 k-mesh, 4 steps) to 2.2 min (14×14×14 k-mesh, 3 steps) on 4 vCPUs (Intel Xeon), summing to 6.5 min.", "VASP, LAK single point with band energies (3 atoms, 1,024 k-points, bands at 96 k-points): 67 s on 4 vCPUs (AMD EPYC).", "Together these used 38 vCPU-minutes."]}}